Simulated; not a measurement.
{"what": "the Zn 2p and O 1s XPS lines at a defect", "defect": "Zn in place of Al", "place": "0.4 Å into the amorphous InGaZn₄O₇ from interface 1, amorphous InGaZn₄O₇ under amorphous Al₂O₃", "stack": "amorphous Al₂O₃ on amorphous InGaZn₄O₇", "series": ["XPS lines: Zn on the Al site of amorphous Al₂O₃ in a stack of amorphous Al₂O₃ on amorphous InGaZn₄O₇, by its depth at interface 1, amorphous InGaZn₄O₇ under amorphous Al₂O₃"], "model": "The clean cell has 273 atoms and is 11.0 × 11.0 Å in the plane. It repeats 14 Å of amorphous InGaZn₄O₇ and 11 Å of amorphous Al₂O₃, with no vacuum. The periodic stack has 14 Å of amorphous InGaZn₄O₇ and 11 Å of amorphous Al₂O₃, with two abrupt interfaces and no hydrogen. Both glasses were melted and quenched together, with walls to keep their cations from mixing, on the learned potential NEP89, and then annealed on the learned potential PET-MAD, while a restraint kept the layers from polarising along the normal. This one was chosen from 10 that r²SCAN relaxed, by their energies, gaps, built-in fields and odd coordinations. r²SCAN aged it by keeping whichever of 490 local disturbances lowered it, and relaxed its atoms and its period at a fixed area. The disorder of so small a cell leaves a built-in field of about 0.6 V/nm in the amorphous Al₂O₃, in r²SCAN. It is one model of many possible local structures.", "method": "XPS binding energies by ΔSCF in VASP 6.6.1, with plane waves to 420 eV and PAW potentials, in the screened hybrid HSE06, the meta-GGA r²SCAN and the GGA PBEsol, each self-consistent. A binding energy is the total energy with one core electron taken from one atom, less the ground state's, with the atoms held. The valence electrons relax about the hole. The hole is spherical and has no spin, and the other core electrons are frozen, so there are no multiplets, spin–orbit splittings, satellites or widths. The structures were relaxed beforehand in our DFT code's HSE06. The runs have the one k-point (¼, ¼, ¼). The electron leaves the cell, and the hole's periodic images are removed by this study's own solution of Komsa and Pasquarello's model, with the layers' calculated optical permittivities. That leaves a lone hole at its nearest interface, with the thick layer on each side going on for ever, and with any layer of under 8.5 Å between them as it is. No layer has free carriers. The defect has the lowest form that a search found near its site, from starts that were built by rule or proposed by learned potentials. It's named as it was built, and its bonds show what it became. Only a few of the added and near atoms have a hole. Most near ones were picked for a bond to an added atom or for the largest change of their potential in our DFT code, so they aren't typical. Each charge has the spin that a search for lower electronic states found in our DFT code, and keeps it with the hole. Of the charges that stayed at the defect, those given are up to three that HSE06 has lowest as the Fermi level crosses the upper half of the gap of amorphous InGaZn₄O₇, with the one at its top, and the neutral one of a bare O vacancy. None under −4 was tried, and those over +4 only for some impurities and added protons. The defect's own images are removed by that model too, with static permittivities, and its cell is lined up with the clean stack at the far atoms. The PAW files are Al_GW, Ga_d, In_d, O and Zn. VASP's warning from BRMIX comes once, as a charged cell's run starts from neutral atoms' densities, and is harmless there. Where mixing didn't settle, a run went on by direct minimisation, and any error from FEXCP is that first try's.", "known_errors": "Against measurements, this study's HSE06 values (r²SCAN's at metals) were off on average by 0.32 eV (28.4%) in 55 shifts of atoms at interfaces or defects (with the right sign in 50 of the 51 of 0.3 eV or more), 0.33 eV (12.1%) in 16 shifts between layers (with the right sign in 16 of the 16 of 0.3 eV or more) and 0.42 eV (42% of a typical shift of 1 eV) in 38 lines counted from another element's or from a metal's Fermi level. Our marks are 25% with nine right signs in ten for each of the first two groups, and 0.5 eV for the third. By those, the first misses. Without GeO₂'s values, whose miss led us to change Ge's PAW file, the first group was 0.29 eV (26.6%) off, and the first misses. 49 more measured values have no calculated one. A measured peak's assignment to a bonding is itself often inferred, and some were measured on another shell, as Ga's and Ge's 3d. Of the shifts in the first two groups, O's 12 were 0.50 eV (32.1%) off. As a test of the frozen core, HSE06's shifts between gas molecules were set against all-electron ΔSCF in PySCF: Zn 2p was, on average over 2 shifts, 0.07 eV (5%) too small; O 1s was, on average over 15 shifts, 0.02 eV (1%) off. In r²SCAN, a cell of twice the area moved six shifts in three clean stacks by up to 0.04 eV (4% of a shift of 1 eV), and a 4 × 4 mesh of k-points by up to 0.01. A shift between two layers includes this model's interface dipole. Its error can only be judged from the band offsets, which have the functional's own error too. Over this study's defects the size checks average 0.02, 0.03 and 0.07 eV at charges 0, ±1 and ±2 (about 9, 3 and 6% of the initial-state changes), though far-reaching forms have none. At ±3 and ±4, where few have one, the correction for the defect's images averages 0.4 eV (25%). No higher charge has one, so those are the least sure. ", "conventions": "A shift is positive where the binding energy is higher, and counts from a layer's mean line in the clean stack: Zn 2p and O 1s from that of the amorphous InGaZn₄O₇ and O 1s from that of the amorphous Al₂O₃. A mean line is that of the layer's regular inner atoms, with their mean initial state and the mean screening of up to three of them. A shift's initial-state part is that of the core's Kohn–Sham level in the ground state, and its final-state part is the rest, which comes from how the hole is screened. Where both layers have an element, each atom's shift counts from the layer in which it lies. No shift between the two layers is given, since this model's interface dipole is probably far from a real stack's. Each binding energy is calculated as a difference from the same line in a gas, and put on an absolute scale by the measured Zn 2p₃/₂ at 1029.1 eV in Zn (as given in J. Chem. Phys., 68, 696, 1978) and O 1s at 539.9 eV in H₂O (as given in Huang, J. Chem. Theory Comput., 20, 7990, 2024). A shift uses no measured value. The valence edge of amorphous InGaZn₄O₇ is its bulk's, at the layer's middle in the clean stack, in each functional's own bands, and a crystal's includes spin–orbit coupling. Its distance from this cell's last filled level is our DFT code's, with r²SCAN's for PBEsol. A measurement from the Fermi level is higher by that level's height over the edge. An IAO charge is an atom's charge in our DFT code's intrinsic atomic orbitals, in HSE06, without the hole. Atoms keep their numbers in the clean stack. A depth counts from the plane that divides two layers, which an interface's own atoms can lie on either side of. Interface 1 is amorphous InGaZn₄O₇ under amorphous Al₂O₃. Interface 2 is amorphous InGaZn₄O₇ over amorphous Al₂O₃. Added atoms follow the last. A change is an atom's binding energy with the defect, less its own in the clean stack. Places in Å count from the defect's centre, with z across the layers. A size check is what a cell of twice the area, relaxed again, would add to a line's initial-state part, going by the potential at that atom in our DFT code's HSE06. The values don't include it.", "mean_lines_of_the_clean_stack": [{"line": "Zn 2p", "layer": "amorphous InGaZn₄O₇", "inner_atoms": 23, "of_which_a_hole_counts_in_the_mean": 3, "shift_eV": "the zero", "Zn 2p₃/₂ binding energy from the valence edge of amorphous InGaZn₄O₇, eV": {"HSE06": 1019.21, "r²SCAN": 1019.88, "PBEsol": 1019.96}, "standard_deviation_of_their_initial_state_shifts_in_PBEsol_eV": 0.23, "slope_of_the_layer's_initial_state_shifts_along_z_in_PBEsol_eV_per_nm": -0.35, "part of the line that is screening by the other layers, in the continuum model, eV": 0.03}, {"line": "O 1s", "layer": "amorphous InGaZn₄O₇", "inner_atoms": 42, "of_which_a_hole_counts_in_the_mean": 3, "shift_eV": "the zero", "O 1s binding energy from the valence edge of amorphous InGaZn₄O₇, eV": {"HSE06": 527.95, "r²SCAN": 528.76, "PBEsol": 529.07}, "standard_deviation_of_their_initial_state_shifts_in_PBEsol_eV": 0.35, "slope_of_the_layer's_initial_state_shifts_along_z_in_PBEsol_eV_per_nm": -0.35, "part of the line that is screening by the other layers, in the continuum model, eV": 0.03}, {"line": "O 1s", "layer": "amorphous Al₂O₃", "inner_atoms": 34, "of_which_a_hole_counts_in_the_mean": 3, "shift_eV": "the zero", "standard_deviation_of_their_initial_state_shifts_in_PBEsol_eV": 0.35, "slope_of_the_layer's_initial_state_shifts_along_z_in_PBEsol_eV_per_nm": 0.39, "part of the line that is screening by the other layers, in the continuum model, eV": -0.05}], "the_same_atoms_in_the_clean_stack": [{"atom": "O245", "place": "0.2 Å into the amorphous InGaZn₄O₇ from interface 1", "bonds_angstrom": {"Al163": 1.755, "Al146": 1.779, "Zn61": 1.972}, "bond_angles_degrees": [103, 123, 131], "iao_charge": -1.02, "O 1s shift, eV": {"HSE06": 0.33, "r²SCAN": 0.39, "PBEsol": 0.35}, "parts_of_PBEsol's_shift_eV": {"initial_state": -0.74, "final_state": 1.09}}, {"atom": "O101", "place": "1.9 Å into the amorphous Al₂O₃ from interface 1", "bonds_angstrom": {"Al192": 1.777, "Al144": 1.946, "Al146": 1.967, "Al149": 2.245}, "iao_charge": -0.89, "O 1s shift, eV": {"HSE06": -0.44, "r²SCAN": -0.44, "PBEsol": -0.39}, "parts_of_PBEsol's_shift_eV": {"initial_state": -0.17, "final_state": -0.22}}], "with_the_defect": [{"charge": "−1", "net_spin_moment_mu_B": 0, "Fermi levels at which our DFT code's HSE06 has it lowest of the charges that stayed at the defect, in eV over the valence edge of amorphous InGaZn₄O₇ where that layer comes nearest, in a gap of 2.47 eV": [0.7, 2.47], "place": "0.2 Å into the amorphous InGaZn₄O₇ from interface 1", "new_bonds_angstrom": {"O78–Zn274": 2.24, "O245–Zn274": 1.89, "O255–Zn274": 1.92, "O269–Zn274": 2.08}, "atoms_with_a_hole": [{"atom": "Zn274", "which": "added", "place": "0.2 Å into the amorphous InGaZn₄O₇ from interface 1", "bonds_angstrom": {"O245": 1.888, "O255": 1.919, "O269": 2.08, "O78": 2.244}, "iao_charge": 1.52, "Zn 2p shift, eV": {"HSE06": -0.58, "r²SCAN": -0.53, "PBEsol": -0.47}, "parts_of_PBEsol's_shift_eV": {"initial_state": -0.71, "final_state": 0.24}, "size_check_eV": -0.02}, {"atom": "O245", "which": "bonded to the added Zn", "place": "0.3 Å into the amorphous InGaZn₄O₇ from interface 1", "bonds_angstrom": {"Al163": 1.724, "Zn274": 1.888, "Zn61": 1.9}, "bond_angles_degrees": [109, 123, 124], "iao_charge": -1.2, "O 1s shift, eV": {"HSE06": -0.66, "r²SCAN": -0.58, "PBEsol": -0.52}, "parts_of_PBEsol's_shift_eV": {"initial_state": -1.35, "final_state": 0.83}, "change_eV": {"HSE06": -0.99, "r²SCAN": -0.96, "PBEsol": -0.87}, "parts_of_PBEsol's_change_eV": {"initial_state": -0.61, "final_state": -0.26}, "size_check_eV": -0.02}, {"atom": "O101", "which": "2.4 Å from the defect's centre", "place": "2.1 Å into the amorphous Al₂O₃ from interface 1", "bonds_angstrom": {"Al192": 1.733, "Al144": 1.885, "Al149": 1.996}, "bond_angles_degrees": [77, 133, 146], "iao_charge": -0.95, "O 1s shift, eV": {"HSE06": -1.18, "r²SCAN": -1.17, "PBEsol": -1.09}, "parts_of_PBEsol's_shift_eV": {"initial_state": -0.87, "final_state": -0.22}, "change_eV": {"HSE06": -0.74, "r²SCAN": -0.73, "PBEsol": -0.7}, "parts_of_PBEsol's_change_eV": {"initial_state": -0.7, "final_state": 0.0}, "size_check_eV": 0.02}], "near_atoms_angstrom": {"Zn274": [0.0, 0.0, 0.0], "O245": [0.98, 1.61, -0.09], "O255": [0.64, -1.77, 0.39], "O269": [-1.94, 0.6, 0.44], "O78": [-0.44, -0.32, -2.18], "O101": [-0.22, -0.09, 2.35], "Al144": [0.83, -1.66, 2.26], "Al192": [-1.81, 0.58, 2.23], "O228": [2.24, -0.43, 2.14], "Al163": [0.77, 2.89, 1.04], "Zn53": [1.36, -0.99, -2.69], "Zn48": [-2.02, 2.43, -0.21], "Zn61": [2.67, 1.79, -0.94], "Ga8": [-1.08, 1.22, -3.01], "O96": [-0.92, 2.69, -1.92], "Zn24": [-0.52, -3.4, 0.26], "O123": [2.84, 0.04, -1.97]}, "PBEsol's initial-state changes of the near atoms' lines, with no hole, eV": {"O245 1s": -0.61, "O255 1s": -0.32, "O269 1s": -0.43, "O78 1s": -0.42, "O101 1s": -0.7, "Al144 2p": -0.39, "Al192 2p": -0.6, "O228 1s": -0.4, "Al163 2p": -0.59, "Zn53 2p": -0.22, "Zn48 2p": -0.35, "Zn61 2p": -0.37, "Ga8 2p": -0.2, "O96 1s": -0.14, "Zn24 2p": -0.25, "O123 1s": -0.19}}], "agreement_of_the_functionals_on_the_changes": {"margin": 0.1, "all methods": {"on_each_atom's_sign": {"agree": 2, "disagree": 0}, "on_each_pair's_order": {"agree": 1, "disagree": 0}}, "r²SCAN against HSE06": {"on_each_atom's_sign": {"agree": 2, "disagree": 0}, "on_each_pair's_order": {"agree": 1, "disagree": 0}, "mean_difference": 0.02, "mean_absolute_difference_as_percent_of_the_mean_size": 2.3, "mean_absolute_difference_in_changes_between_atoms_as_percent_of_their_mean_size": 8.0}, "PBEsol against HSE06": {"on_each_atom's_sign": {"agree": 2, "disagree": 0}, "on_each_pair's_order": {"agree": 1, "disagree": 0}, "mean_difference": 0.08, "mean_absolute_difference_as_percent_of_the_mean_size": 9.2, "mean_absolute_difference_in_changes_between_atoms_as_percent_of_their_mean_size": 32.0}}, "median minutes for one hole on 32 CPUs, with each functional starting from the last one's orbitals": {"PBEsol": 6.5, "r²SCAN": 5.7, "HSE06": 54.1}, "run_times": ["single points of the ground state in VASP, in PBEsol, then r²SCAN, then HSE06, 2 runs (273 atoms): 5,150 to 5,474 s each on 32 vCPUs (AMD EPYC, Intel Xeon).", "single points with a core hole in VASP, in PBEsol, then r²SCAN, then HSE06, 14 runs (273 atoms): 2,483 to 10,407 s each on 32 vCPUs (AMD EPYC, Intel Xeon)."]}